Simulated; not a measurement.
{"formula": "AsPS3", "space_group": "Ima2", "property": "Pockels effect", "method": {"name": "r²SCAN perturbation theory for χ⁽²⁾, the Raman tensors and the Born charges, and r²SCAN+rVV10 finite displacements for the vibrations at Γ, in a clamped cell at 0 K and at low optical frequency", "program": "The DFT code, with our own scripts for combining those by Veithen, Gonze and Ghosez's formula", "known_error": "In our tests on ten bulk crystals with gaps over 1.5 eV in r²SCAN, a main entry was typically 16% from the measured one and 0.6 to 1.3 times it, but three or four times off against films of AlN and GaN, and other entries were rougher."}, "notes": ["r is in Voigt's notation, with x, y and z along a, b and c. Symmetry gives the entries that aren't listed, and all change sign in the inverted crystal.", "Each largest value is over all polarisations of the light and directions of the field. The field's sense, which isn't given, is the one that makes r positive, and its parts' signs follow that.", "A field E changes the refractive index n by −n³rE/2.", "The remaining notes are on the crystal's structure and ground state.", "The gap in r²SCAN+rVV10 is typically 20 to 30% too narrow, by our tests."], "caution": "The crystal's structure or ground state is in some doubt; see the notes after the results.", "structure": {"cell": {"a": 6.319, "b": 7.033, "c": 12.229}, "sites": [["As", "4b", 0.25, 0.1797, 0], ["P", "4b", 0.25, 0.6672, 0.4755], ["S", "4b", 0.25, 0.7817, 0.6202], ["S", "8c", -0.0005, 0.7413, 0.3709]], "relaxed_in": "r²SCAN+rVV10", "starting_structure": "a calculated one from the Alexandria database"}, "values": {"largest_r_pm_per_V": 8.06, "largest_n3r_pm_per_V": 65.0, "largest_n3r_over_the_permittivity_along_the_field_pm_per_V": 15.5, "of_the_largest_r": {"light_polarised": "along c", "field": "along c", "electrons_part_pm_per_V": 7.25, "ions_part_pm_per_V": 0.81, "clamped_permittivity_along_the_field": 4.18, "vibrations_that_give_most": [{"frequency_cm-1": 675, "part_pm_per_V": 0.85, "kinetic_energy": "58% on P and 42% on S"}, {"frequency_cm-1": 483, "part_pm_per_V": -0.15, "kinetic_energy": "58% on S and 36% on P"}]}, "r_pm_per_V": {"r33": 8.06, "r42": -2.8, "r51": -0.83, "r23": -0.28, "r13": -0.04}, "electrons_parts_pm_per_V": {"r33": 7.25, "r42": -0.68, "r51": -0.37, "r23": -0.64, "r13": -0.23}, "ions_parts_pm_per_V": {"r33": 0.81, "r42": -2.12, "r51": -0.46, "r23": 0.36, "r13": 0.19}, "refractive_indices_for_light_polarised": {"along a": 2.543, "along b": 2.065, "along c": 2.005}}, "ground_state": {"method": "r²SCAN+rVV10", "program": "dft", "energy_above_hull_meV_per_atom": 103, "magnetic_order": "none"}, "notes_on_the_results": {"notes": ["The electrons' response keeps r²SCAN's own gap, which is about 2.0 eV on its k-mesh, though a mesh can miss the band edges. The cell is clamped, as above its acoustic resonances, so the part that a piezoelectric strain adds is left out.", "The product n³r is largest for about the same light and field as r.", "The ratio of n³r to the clamped permittivity along the field is largest for about the same light and field as r.", "The remaining notes are on the crystal's structure and ground state.", "In a separate calculation of its elastic constants at 0 K, a strain lowered the structure's energy, so it came out mechanically unstable. These values are for it undistorted."]}, "run_times": {"this_property": ["r²SCAN DFPT Raman tensors and χ⁽²⁾ with their ground state (10 atoms, 4×4×4 k-mesh, 6×6×6 k-mesh for the density and further k-points of its own for the field's response): 3.6 min on 16 vCPUs (Intel Xeon).", "r²SCAN+rVV10 finite-difference Γ-point phonons with their ground state (10 atoms, 72 k-points): 57 s on 16 vCPUs (AMD EPYC).", "r²SCAN DFPT permittivity and Born charges with their ground state (10 atoms, 72 k-points, further k-points of its own for the field's response): 27 s on 16 vCPUs (Intel Xeon).", "Together these used 80 vCPU-minutes."]}}